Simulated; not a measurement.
{"formula": "Ba3Sn2S7", "space_group": "P2_1/c", "property": "spin–orbit splittings at the band edges", "method": {"name": "r²SCAN with spin–orbit coupling", "program": "dft", "known_error": "In our tests on 11 semiconductors with no atom heavier than tellurium, r²SCAN's split-off energies were typically 5% under the measured ones (in Carrier and Wei, arXiv:cond-mat/0403409), while its gaps are usually too narrow, and its spin splittings have had only one test against measurement (Sakano et al., arXiv:1205.3005)."}, "notes": ["The bands, and so the gap, were made self-consistent with spin–orbit coupling, with no atom moved.", "The crystal has an inversion, which with time reversal keeps every level twofold, so no band's spins are split.", "Coordinates of k are in the reciprocal axes of the conventional cell.", "The remaining notes are on the crystal's structure and ground state.", "The gap in r²SCAN+rVV10 is typically 20 to 30% too narrow, by our tests."], "structure": {"cell": {"a": 11.081, "b": 6.77, "c": 18.745, "beta": 100.89}, "sites": [["Ba", "4e", 0.0115, 0.2204, 0.1079], ["Ba", "4e", 0.2416, 0.2227, 0.8342], ["Ba", "4e", 0.4411, 0.2289, 0.6103], ["Sn", "4e", 0.2247, 0.7018, 0.1957], ["Sn", "4e", 0.2945, 0.7021, 0.5032], ["S", "4e", 0.0453, 0.5623, 0.23], ["S", "4e", 0.1733, 0.5802, 0.0667], ["S", "4e", 0.1813, 0.1003, 0.989], ["S", "4e", 0.2524, 0.047, 0.1924], ["S", "4e", 0.2674, 0.6805, 0.8816], ["S", "4e", 0.4059, 0.5297, 0.2467], ["S", "4e", 0.5, 0.7256, 0.5614]], "relaxed_in": "r²SCAN+rVV10", "starting_structure": "a measured one from the Crystallography Open Database"}, "values": {"r²SCAN_gap_without_the_coupling_eV": 2.7, "r²SCAN_gap_with_the_coupling_eV": 2.69, "valence_top_at": "Γ", "conduction_bottom_at": "near k = (0.02, 0.44, 0)", "valence_spin_splitting_meV": 0, "valence_spin_splitting_coefficient_α_eV_Å": 0, "conduction_spin_splitting_meV": 0, "conduction_spin_splitting_coefficient_α_eV_Å": 0}, "ground_state": {"method": "r²SCAN+rVV10", "program": "dft", "energy_above_hull_meV_per_atom": 9, "magnetic_order": "none"}, "notes_on_the_results": {"notes": ["Without the coupling, neither edge is a threefold level that lies clear of the other bands, so no split-off energy is given."]}, "run_times": {"this_property": ["r²SCAN single point, 2 runs (48 atoms): 15 s (8 k-points) and 33 s (36 k-points) on 16 vCPUs (AMD EPYC).", "r²SCAN single point with band energies, 3 runs (48 atoms, 8 k-points): from 38 s (bands at 23 k-points) to 43 s (bands at 35 k-points) on 16 vCPUs (AMD EPYC), summing to 2.0 min.", "r²SCAN+SOC single point with band energies (48 atoms, 8 k-points, with a search for the band edges over many further k-points): 1.8 min on 16 vCPUs (AMD EPYC).", "Together these used 74 vCPU-minutes."]}}